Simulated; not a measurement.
{"formula": "C8H8Ag2N6O11Zn", "space_group": "P-1", "property": "orbital make-up of the electronic states", "method": {"name": "r²SCAN+rVV10, with Löwdin's projections of the states", "program": "our DFT code", "known_error": "In our tests on 61 crystals, our DFT code and VASP agreed within 0.05 eV on a centre and 1 point on a share nine times in ten, but another choice of orbitals often changes a share by 10 to 60% of itself, and typically moves a centre by 0.1 eV, or by 0.3 for an early metal's d and 0.7 for a metal's p."}, "notes": ["Our DFT code projects the states on free atoms' orbitals, made orthogonal by Löwdin's method, and our own script averages over energy, so counts and shares are approximate.", "A shell's centre is the mean energy of the middle 80% of its filled states, over all its element's atoms, and its marks are the means around their 10% and 90% points. Its count includes its share of the bonds, so a formally empty shell has one too.", "In our tests against measurement (in arXiv:1505.05245 and arXiv:2007.11150), r²SCAN put the d states of Zn and Cd 1.6 to 3.2 eV too high.", "Energies are from the valence-band top, and states are counted down to −12 eV, or −17 for Zn 3d. A shell may have gaps between its marks, so its centre is a mean and needn't be a level. Weight in a distant band can pull a mark far out, and the centre too.", "The shares of the highest filled and the lowest empty state are means over any states that are degenerate with them. Those within 0.3 eV can differ, since a flatter band nearby can outweigh that state.", "The rest of the states lies in shells that aren't named, such as most elements' outer s, or in no orbital, as between the atoms. Most metals' empty p shells aren't projected on, so their neighbours' counts and shares take in part of that weight.", "The remaining notes are on the crystal's structure and ground state.", "r²SCAN+rVV10 puts Cu's and Ag's filled d levels too high, so such a compound's gap is typically 0.6 to 1.1 eV too narrow, and can close."], "caution": "Some of these results are doubtful; see the notes after them.", "values": {"filled_shells": {"Ag 4d": {"electrons_per_atom": 9.8, "centre_eV": -1.74, "lower_mark_eV": -3.6, "upper_mark_eV": -0.6}, "Zn 3d": {"electrons_per_atom": 10.0, "centre_eV": -4.89, "lower_mark_eV": -6.3, "upper_mark_eV": -2.6}, "C 2p": {"electrons_per_atom": 2.1, "centre_eV": -6.48, "lower_mark_eV": -10.8, "upper_mark_eV": -1.9}, "O 2p": {"electrons_per_atom": 4.8, "centre_eV": -4.49, "lower_mark_eV": -8.7, "upper_mark_eV": -1.7}, "N 2p": {"electrons_per_atom": 3.2, "centre_eV": -4.97, "lower_mark_eV": -9.3, "upper_mark_eV": -1.6}, "H 1s": {"electrons_per_atom": 0.4, "centre_eV": -8.4, "lower_mark_eV": -10.5, "upper_mark_eV": -4.9}}, "shares_within_0.3_eV_of_the_valence_band_top_percent": {"Ag 4d": 54, "N 2p": 16, "O 2p": 14, "C 2p": 1, "the rest": 15}, "shares_within_0.3_eV_of_the_conduction_band_bottom_percent": {"C 2p": 49, "O 2p": 28, "N 2p": 18, "the rest": 4}, "shares_of_the_highest_filled_state_percent": {"Ag 4d": 53, "N 2p": 18, "O 2p": 14, "C 2p": 1, "the rest": 14}, "shares_of_the_lowest_empty_state_percent": {"C 2p": 51, "O 2p": 31, "N 2p": 13, "Ag 4d": 1, "the rest": 3}}, "structure": {"cell": {"a": 6.107, "b": 8.546, "c": 14.314, "alpha": 75.07, "beta": 89.92, "gamma": 89.53}, "sites": [["Ag", "2i", 0.1252, 0.07, 0.3923], ["Ag", "2i", 0.2087, 0.4872, 0.7592], ["Zn", "2i", 0.0411, 0.9422, 0.145], ["C", "2i", 0.1711, 0.2802, 0.0652], ["C", "2i", 0.1922, 0.2582, 0.1695], ["C", "2i", 0.2114, 0.4064, 0.984], ["C", "2i", 0.2888, 0.5731, 0.9766], ["C", "2i", 0.3728, 0.4794, 0.3901], ["C", "2i", 0.3835, 0.1566, 0.5868], ["C", "2i", 0.4625, 0.7859, 0.4949], ["C", "2i", 0.4702, 0.6549, 0.5767], ["O", "2i", 0.0436, 0.7653, 0.2686], ["O", "2i", 0.1516, 0.1226, 0.2234], ["O", "2i", 0.1902, 0.4755, 0.4382], ["O", "2i", 0.2009, 0.2326, 0.5808], ["O", "2i", 0.2485, 0.3789, 0.2027], ["O", "2i", 0.2803, 0.9855, 0.8273], ["O", "2i", 0.3136, 0.6666, 0.8951], ["O", "2i", 0.3246, 0.606, 0.0572], ["O", "2i", 0.3578, 0.8809, 0.1138], ["O", "2i", 0.4144, 0.5934, 0.32], ["O", "2i", 0.4402, 0.0391, 0.6536], ["N", "2i", 0.0924, 0.1566, 0.034], ["N", "2i", 0.0877, 0.2013, 0.9391], ["N", "2i", 0.1595, 0.3519, 0.9069], ["N", "2i", 0.1662, 0.7857, 0.5783], ["N", "2i", 0.2714, 0.8624, 0.4984], ["N", "2i", 0.283, 0.66, 0.6262], ["H", "2i", 0.0418, 0.229, 0.6733], ["H", "2i", 0.1858, 0.7112, 0.2893], ["H", "2i", 0.1839, 0.3747, 0.497], ["H", "2i", 0.3007, 0.868, 0.8571], ["H", "2i", 0.3255, 0.0035, 0.7578], ["H", "2i", 0.378, 0.7851, 0.0892], ["H", "2i", 0.4975, 0.9187, 0.1333], ["H", "2i", 0.2833, 0.4791, 0.1443]], "relaxed_in": "r²SCAN+rVV10", "starting_structure": "a measured one from the Crystallography Open Database"}, "ground_state": {"method": "r²SCAN+rVV10", "program": "our DFT code", "energy_above_hull_meV_per_atom": 183, "magnetic_order": "none"}, "notes_on_the_results": {"notes": ["What a shell has below the lowest energy that is counted, as in the 2s bands of N, O and F, is left out, so its count can be short. That limit may run through a band here, so the marks and centres of C 2p and H 1s may depend on it."]}, "run_times": {"this_property": ["Our DFT code, r²SCAN+rVV10 single point with density of states (72 atoms, 36 k-points, 252-point k-mesh for the density of states): 4.2 min on 16 vCPUs (AMD EPYC)."]}}